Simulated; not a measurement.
{"formula": "Ti2Au", "space_group": "I4/mmm", "property": "relaxed structure and formation energy", "method": {"name": "r²SCAN", "program": "our DFT code", "known_error": "On alloys and other crystals with few anions or none in our tests, it missed measured formation enthalpies by 0.05 eV per atom and volumes by 1.5% on average. Its competing phases and elements may have used any of our builds. Put on one zero, their energies agreed within 0.13 meV per atom in nine of ten, but about one magnetic run in fifty ended in another state."}, "notes": ["A learned potential took the relaxation's first steps, and DFT finished it. No distortion of lower symmetry was looked for, except any that an order of spins or orbitals brings, so the crystal may be unstable against one.", "The values with spin–orbit coupling rest on a further run, with no atom moved. All the others leave it out. In our tests on six compounds, our DFT code and VASP differed by 0.01 eV per atom on average in the coupling's effect on the formation energy.", "The hull is built from a list of measured and predicted phases of these elements, in the same method. Most of those were relaxed by a learned potential and then loosely by DFT, which in a few left the potential's cell as it was.", "In our tests the cohesive energies of 22 transition metals missed by 0.4 eV per atom on average, and a compound carries its elements' errors in proportion.", "The states at the Fermi level are averaged over about 0.1 eV.", "The formation energy is relative to ω-Ti (lower in r²SCAN than its usual form) and fcc Au.", "Our list of phases has no other structure of this formula, so none was compared."], "structure": {"cell": {"a": 3.019, "c": 11.183}, "sites": [["Ti", "4e", 0, 0, 0.3321], ["Au", "2a", 0, 0, 0]], "relaxed_in": "r²SCAN", "before_relaxation": {"source": "a calculated one, made by putting other elements into a structure from the Materials Project or the Crystallography Open Database and relaxing it with the learned potential PET-OMat", "space_group": "I4/mmm", "cell": {"a": 2.996, "c": 11.503}, "sites": [["Ti", "4e", 0, 0, 0.331], ["Au", "2a", 0, 0, 0]]}}, "values": {"formation_energy_eV_per_atom": -0.368, "energy_above_hull_meV_per_atom": 50, "cohesive_energy_eV_per_atom": 4.63, "band_gap_eV": 0.0, "states_at_fermi_level_per_eV_per_atom": 0.36, "unenhanced_sommerfeld_coefficient_mJ_per_K2_per_mol_of_atoms": 0.85, "density_g_per_cm3": 9.54, "volume_Å3_per_atom": 16.99, "magnetic_order": "none", "formation_energy_with_spin_orbit_eV_per_atom": -0.391, "band_gap_with_spin_orbit_eV": 0.0, "states_at_fermi_level_with_spin_orbit_per_eV_per_atom": 0.37, "dimensions_of_bonding": 3, "is_polar": false, "nearest_neighbours_Å": {"Ti–Ti": 2.82, "Ti–Au": 2.84}, "neighbours": {"Ti": "8 Ti (4 at 2.82 and 4 at 3.02 Å) and 4 Au at 2.84 Å [cuboctahedron]", "Au": "8 Ti at 2.84 Å and 4 Au at 3.02 Å [cuboctahedron]"}, "lowest_mixture_of_other_formulas": [{"formula": "Ti3Au", "space_group": "Pm-3n", "share_of_atoms": 0.667, "formation_energy_eV_per_atom": -0.387, "structure_is_from": "the Materials Project"}, {"formula": "TiAu", "space_group": "Pmma", "share_of_atoms": 0.333, "formation_energy_eV_per_atom": -0.478, "structure_is_from": "the Materials Project"}], "energy_above_that_mixture_meV_per_atom": 50}, "notes_on_the_results": {"notes": ["The relaxed crystal is itself among the listed phases, one built by analogy with a form of Ti₂Ag.", "No lower state came from starting with parallel spins."]}, "run_times": {"relaxation_and_ground_state": ["The learned potential PET-MAD, first guess at the structure, which DFT may not use (3 atoms): 12 s on 4 vCPUs (AMD EPYC).", "Our DFT code, r²SCAN single point, 4 runs (3 atoms): from 3 s (243 k-points, spin-polarised) to 6 s (576 k-points, spin-polarised, light settings) on 4 vCPUs, summing to 18 s.", "Our DFT code, r²SCAN relaxation (3 atoms, 800 k-points, 6 steps): 10 s on 4 vCPUs (Intel Xeon 6975P-C).", "Our DFT code, r²SCAN relaxation (3 atoms, 4,096 k-points, 5 steps): 14 s on 16 vCPUs (Intel Xeon Platinum 8488C).", "Our DFT code, r²SCAN single point with band energies (3 atoms, 972 k-points, bands at 351 k-points): 13 s on 4 vCPUs (Intel Xeon 6975P-C).", "Our DFT code, r²SCAN single point with density of states (3 atoms, 3,087 k-points): 13 s on 4 vCPUs (Intel Xeon 6975P-C).", "Our DFT code, r²SCAN+SOC single point with density of states (3 atoms, 3,087 k-points): 19 s on 4 vCPUs (AMD EPYC 9R45).", "Together these used 9.4 vCPU-minutes."]}}